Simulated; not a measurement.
{"formula": "Hf6RuSn2", "space_group": "P-62m", "property": "Mössbauer parameters", "of": {"nucleus": "119Sn"}, "method": {"name": "r²SCAN", "program": "dft", "known_error": "In our tests its isomer shifts missed 27 measured ones by 0.12 mm/s on average, and its splittings were typically a quarter off, and too large for tin(II)."}, "notes": ["The parameters are for atoms at rest. Velocities are for the γ ray of 23.87 keV. The splitting has the sign of eQVzz, for the excited level's tabulated quadrupole moment Q of −132 mb (Stone, IAEA, INDC(NDS)-0833, 2021).", "The isomer shift is against CaSnO₃ or SnO₂, from the density at the nucleus by a straight line that is fitted to the measured shifts of 27 sites. How well it ranks similar crystals hasn't been tested.", "Spin–orbit coupling is left out, which can move the gradients at and beside Hf and Sn. In our tests it moved some heavy elements' by next to nothing, and Bi's in Bi₂Se₃ by over half."], "values": {"sites": {"Sn": {"isomer_shift_mm_per_s": 1.66, "quadrupole_splitting_mm_per_s": -1.36, "Vzz_1e21_V_per_m2": 16.4, "asymmetry": 0, "Vzz_axis": "along c"}}}, "structure": {"cell": {"a": 8.029, "c": 3.398}, "sites": [["Hf", "3f", 0.3917, 0, 0], ["Hf", "3g", 0.7486, 0, 0.5], ["Ru", "1a", 0, 0, 0], ["Sn", "2d", "1/3", "2/3", 0.5]], "relaxed_in": "r²SCAN", "starting_structure": "a calculated one from the Open Quantum Materials Database"}, "ground_state": {"method": "r²SCAN", "program": "dft", "energy_above_hull_meV_per_atom": 20, "magnetic_order": "none"}, "notes_on_the_results": {"notes": ["By Löwdin's projections, Sn's valence shell holds 1.29 s and 3.11 p electrons, of which the p orbital along the axis of Vzz holds 0.90 electrons, and the two across it 1.10 each on average. These counts move charge from anions to cations, so they compare only between sites with like neighbours, and to about 0.03 electron. In our tests such counts followed large changes of a gradient, but not always those of about 10%. In a few test crystals an s electron was worth about +3.6 mm/s of shift, and a p electron −0.4."]}, "run_times": {"this_property": ["r²SCAN single point with electric field gradients (9 atoms, 2,400 k-points): 62 s on 16 vCPUs (Intel Xeon).", "r²SCAN single point with electric field gradients (9 atoms, 1,216 k-points): 2.2 min on 4 vCPUs (Intel Xeon).", "r²SCAN single point (9 atoms, 540 k-points): 89 s on 4 vCPUs (Intel Xeon).", "Together these used 31 vCPU-minutes."]}}